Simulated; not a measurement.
{"formula": "Cr2C", "space_group": "Pnma", "property": "relaxed structure and formation energy", "method": {"name": "r²SCAN", "program": "dft", "known_error": "On magnetic metals in our tests, it missed measured formation enthalpies by 0.08 eV per atom and volumes by 2% on average. Its competing phases and elements may have used any of our builds. Put on one zero, their energies agreed within 0.13 meV per atom in nine of ten, but about one magnetic run in fifty ended in another state."}, "notes": ["A learned potential took the relaxation's first steps, and DFT finished it. No distortion of lower symmetry was looked for, except any that an order of spins or orbitals brings, so the crystal may be unstable against one.", "The hull is built from a list of measured and predicted phases of these elements, in the same method. Most of those were relaxed by a learned potential and then loosely by DFT, which in a few left the potential's cell as it was.", "In our tests the cohesive energies of 22 transition metals missed by 0.4 eV per atom on average, and a compound carries its elements' errors in proportion.", "The states at the Fermi level are averaged over about 0.1 eV.", "A label such as Cr1 counts that element's sites, in the structure's order.", "r²SCAN puts the magnetic metals Cr, Fe and Co too low in energy beside many of their compounds, so one that has been made can seem unstable, most of all where that element is among its competing phases. In our tests, the formation energies of CoSb, Co₂P, Zr₂Co, HfCo₂, FeGe, FeSi and Cr₃Si lay about 0.1 to 0.2 eV per atom above measured ones, but those of Pt's alloys with Cr or Fe (CrPt₃, FePt, FePt₃ and Fe₃Pt) lay about as far below.", "r²SCAN can give a metal moments that are too large, or that the real one lacks, and can choose the wrong order."], "values": {"formation_energy_eV_per_atom": 0.099, "energy_above_hull_meV_per_atom": 102, "cohesive_energy_eV_per_atom": 4.76, "band_gap_eV": 0.0, "states_at_fermi_level_per_eV_per_atom": 0.53, "unenhanced_sommerfeld_coefficient_mJ_per_K2_per_mol_of_atoms": 1.26, "density_g_per_cm3": 6.92, "volume_Å3_per_atom": 9.27, "magnetic_order": "antiferromagnetic", "kind_of_order_is_decided_in_this_method": true, "net_moment_μB_per_formula_unit": 0.0, "dimensions_of_bonding": 3, "is_polar": false, "nearest_neighbours_Å": {"Cr–C": 2.06}, "neighbours": {"Cr1": "4 C (2 at 2.12 and 2 at 2.18 Å) and 12 Cr at 2.46 to 3.03 Å", "Cr2": "4 C (2 at 2.06, 1 at 2.14 and 1 at 2.23 Å) and 10 Cr at 2.39 to 2.79 Å", "C": "8 Cr at 2.06 to 2.23 Å"}, "lowest_mixture_of_other_formulas": [{"formula": "Cr3C2", "space_group": "Pnma", "share_of_atoms": 0.833, "formation_energy_eV_per_atom": -0.004, "structure_is_from": "the Materials Project"}, {"formula": "Cr", "share_of_atoms": 0.167}], "energy_above_that_mixture_meV_per_atom": 102}, "structure": {"cell": {"a": 5.717, "b": 2.793, "c": 6.968}, "sites": [["Cr", "4c", 0.0077, 0.25, 0.1782], ["Cr", "4c", 0.3396, 0.25, 0.9541], ["C", "4c", 0.1992, 0.25, 0.6687]], "relaxed_in": "r²SCAN", "before_relaxation": {"source": "a calculated one from the Alexandria database", "space_group": "Pnma", "cell": {"a": 5.611, "b": 2.782, "c": 7.025}, "sites": [["Cr", "4c", 0.0093, 0.25, 0.1812], ["Cr", "4c", 0.3338, 0.25, 0.9547], ["C", "4c", 0.1981, 0.25, 0.6699]]}}, "notes_on_the_results": {"notes": ["Through its 4 C, Cr1 shares edges with 8 Cr, and corners with 12 Cr (Cr–C–Cr 75 to 147°). Through its 4 C, Cr2 shares edges with 6 Cr, and corners with 16 Cr (Cr–C–Cr 75 to 139°).", "The formation energy is relative to antiferromagnetic bcc Cr and graphite.", "Another structure of this formula, one built by analogy with a form of V₂C, in space group Pbcn, lies 97 meV per atom below the crystal. That structure has a formation energy of 0.002 eV per atom and 10.6 Å³ per atom, and is listed with 12 atoms in its primitive cell. On its own mesh of k-points, that structure's gap is zero in r²SCAN."]}, "run_times": {"relaxation_and_ground_state": ["The learned potential PET-OMat, first guess at the structure, which DFT may not use (12 atoms): 8 s on 4 vCPUs (Intel Xeon).", "r²SCAN single point, 13 runs (12 atoms): from 11 s (400 k-points, light settings) to 2.5 min (400 k-points, spin-polarised, light settings) on 4 vCPUs (Intel Xeon), summing to 9.8 min.", "r²SCAN single point, 52 runs (spin-polarised): from 5 s (12 atoms, 420 k-points, light settings) to 80 s (12 atoms, 400 k-points, light settings) on 16 vCPUs, summing to 21 min.", "r²SCAN relaxation, 4 runs (12 atoms, spin-polarised): from 27 s (300 k-points, 8 steps) to 31 s (360 k-points, 7 steps) on 16 vCPUs (Intel Xeon), summing to 1.9 min.", "r²SCAN single point (12 atoms, 360 k-points, spin-polarised, light settings): 26 s on 16 vCPUs (Intel Xeon).", "r²SCAN single point with band energies (12 atoms, 780 k-points, bands at 350 k-points, spin-polarised): 61 s on 16 vCPUs (Intel Xeon).", "Together these used 7.3 vCPU-hours."]}}